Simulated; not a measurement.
{"formula": "Sr4Al6O12S", "space_group": "I-43m", "property": "surface energy and band edges", "of": {"face": "(1 1 0)", "terminations": ["2 Al, with 3 O at 0.32 Å beneath it as cut", "Sr2O2S, with 2 Al at 1.64 Å beneath it as cut"]}, "method": {"name": "r²SCAN on a slab", "program": "dft"}, "notes": ["The cut breaks 6.6 Sr–O (2.47 to 3.07 Å), 3.3 Al–O (1.75 Å) and 1.6 Sr–S (2.97 Å) bonds per nm², for the two new faces together.", "The slab's two sides differ, so its energy and stress are their means, and any pair of numbers is in the order of the terminations.", "The slab is bare and stoichiometric. A learned potential (PET-OMat) chose its cut.", "The remaining notes are on the crystal's structure and ground state.", "The gap in r²SCAN is typically 20 to 30% too narrow, by our tests."], "caution": "Some of these results are doubtful; see the notes after them.", "structure": {"cell": {"a": 9.273}, "sites": [["Sr", "8c", 0.1848, 0.1848, 0.1848], ["Al", "12d", 0.25, 0.5, 0], ["O", "24g", 0.1521, 0.1521, 0.4474], ["S", "2a", 0, 0, 0]], "relaxed_in": "r²SCAN", "starting_structure": "a calculated one from the Materials Project", "slab": {"atoms": 69, "thickness_A": 19.7, "surface_cell": {"a": 8.03, "b": 8.03, "gamma": 109.5}}}, "values": {"mean_surface_energy_J_per_m2": null, "ionisation_energy_eV": null, "electron_affinity_eV": null}, "ground_state": {"method": "r²SCAN", "program": "dft", "energy_above_hull_meV_per_atom": 9, "magnetic_order": "none"}, "notes_on_the_results": {"notes": ["As cut, the slab has an electric field inside, from a polar cut or from charge that passes between its sides, and it wasn't relaxed. Another termination of this face needn't have one. Such a field tilts a slab's levels, and makes its energy depend on its thickness. So its figures are unreliable, and none is given as a value."], "on_the_method": {"known_error": "None applies, since it gives no value."}}, "run_times": {"this_property": ["The learned potential PET-OMat, first guess at the structure, which DFT may not use (23 atoms): 11 s on 4 vCPUs (AMD EPYC).", "The learned potential PET-OMat, screening and relaxations of candidate slabs, 6 runs: from 83 s (at most 128 atoms, 1 face) to 7.5 min (at most 200 atoms, 1 face) on 16 vCPUs, summing to 19 min.", "r²SCAN single point, 22 runs: from 11 s (23 atoms, 36 k-points) to 9.5 min (138 atoms, 24 k-points, cell with vacuum) on 16 vCPUs (AMD EPYC), summing to 54 min.", "r²SCAN single point, 3 runs (23 atoms): from 18 s to 37 s (both of those: 54 k-points) on 4 vCPUs (AMD EPYC), summing to 79 s.", "r²SCAN relaxation in a fixed cell (69 atoms, 4 k-points, cell with vacuum, 21 steps): 2.5 min on 16 vCPUs (AMD EPYC).", "r²SCAN single point with band energies (23 atoms, 3×3×3 k-mesh, bands at 1 k-point): 12 s on 4 vCPUs (AMD EPYC).", "HSE06 single point with band energies (23 atoms, 3×3×3 k-mesh, bands at 1 k-point): 35 s on 16 vCPUs (AMD EPYC).", "Together these used 20 vCPU-hours.", "These runs were for 8 cuts of its faces together."]}}